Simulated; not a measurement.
{"formula": "Fe2Rh3Pt4", "space_group": "C2/m", "property": "plasma frequency and Fermi velocity", "method": {"name": "r²SCAN", "program": "The DFT code and BoltzTraP2 26.3.1", "known_error": "In our tests on 28 metals, its plasma frequencies missed the measured ones by 13% in the median and were mostly too high, most of all in the magnets Fe and FeSn, at 1.7 and 2.6 times the measured."}, "notes": ["BoltzTraP2 interpolated the bands from 13952 irreducible k-points. The sums over the Fermi surface are at 300 K, without spin–orbit coupling. The plasma frequency is Drude's, unscreened. All electrons are taken to have one mean free path λ, which isn't calculated. Correlations that make electrons heavier are left out.", "These are the figures of the magnetic order that is given, and can change much with that order.", "The remaining notes are on the crystal's structure and ground state.", "r²SCAN puts the magnetic metals Cr, Fe and Co too low in energy beside many of their compounds, so one that has been made can seem unstable, most of all where that element is among its competing phases.", "The magnetic orders were compared without spin–orbit coupling, which is strong on Rh, and can change which is lowest.", "r²SCAN can give a metal moments that are too large, or that the real one lacks, and can choose the wrong order."], "structure": {"cell": {"a": 8.606, "b": 3.86, "c": 8.144, "beta": 108.69}, "sites": [["Fe", "4i", 0.3328, 0, 0.7754], ["Rh", "2a", 0, 0, 0], ["Rh", "4i", 0.3324, 0, 0.4494], ["Pt", "4i", 0.0003, 0, 0.6701], ["Pt", "4i", 0.3336, 0, 0.1092]], "relaxed_in": "r²SCAN", "starting_structure": "a calculated one from the Alexandria database"}, "values": {"plasma_frequency_eV": 2.36, "rms_fermi_velocity_1e5_m_per_s": 1.81, "resistivity_times_mean_free_path_1e-16_ohm_m2": 18.0, "lowest_plasma_frequency_eV": 2.29, "highest_plasma_frequency_eV": 2.5, "resistivity_times_mean_free_path_along_best_axis_1e-16_ohm_m2": 16.5, "resistivity_times_mean_free_path_along_worst_axis_1e-16_ohm_m2": 20.1}, "ground_state": {"method": "r²SCAN", "program": "dft", "energy_above_hull_meV_per_atom": 49, "magnetic_order": "antiferromagnetic"}, "notes_on_the_results": {"notes": ["The plasma frequency is 2.50 eV at 6° from c, 2.30 along b and 2.29 at 6° from the normal to the bc plane, with a root mean square of 2.36. On their own k-mesh, these sums have 0.93 states per eV and atom at the Fermi level.", "The resistivity times λ is 16.5 × 10⁻¹⁶ Ω m² along c, 17.7 along b and 20.1 normal to the bc plane, with a harmonic mean of 18.0."]}, "run_times": {"this_property": ["r²SCAN single point with band energies, 80 runs (18 atoms, 405 k-points, spin-polarised): from 49 s (bands at 82 k-points) to 2.1 min (bands at 317 k-points) on 16 vCPUs (AMD EPYC), summing to 2.0 h.", "BoltzTraP2, band interpolation and Boltzmann transport, 4 runs (18 atoms, 28 bands): from 8 s (82 irreducible k-points) to 30 s (1,733 irreducible k-points) on 4 vCPUs (AMD EPYC), summing to 57 s.", "BoltzTraP2, band interpolation and Boltzmann transport, 2 runs (18 atoms, 28 bands): 3.5 min (4,978 irreducible k-points) and 19 min (13,952 irreducible k-points) on 32 vCPUs (AMD EPYC).", "Together these used 44 vCPU-hours."]}}